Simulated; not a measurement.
{"formula": "La2Ir3Si5", "space_group": "Ibam", "property": "relaxed structure and formation energy", "method": {"name": "r²SCAN", "program": "dft", "known_error": "On alloys and other crystals with few anions or none in our tests, it missed measured formation enthalpies by 0.05 eV per atom and volumes by 1.5% on average. Its competing phases and elements may have used any of our builds. Put on one zero, their energies agreed within 0.13 meV per atom in nine of ten, but about one magnetic run in fifty ended in another state."}, "notes": ["A learned potential took the relaxation's first steps, and DFT finished it. No distortion of lower symmetry was looked for, except any that an order of spins or orbitals brings, so the crystal may be unstable against one.", "The values with spin–orbit coupling rest on a further run, with no atom moved. All the others leave it out.", "The hull is built from a list of measured and predicted phases of these elements, in the same method. Most of those were relaxed by a learned potential and then loosely by DFT, which in a few left the potential's cell as it was.", "In our tests the cohesive energies of 22 transition metals missed by 0.4 eV per atom on average, and a compound carries its elements' errors in proportion.", "The states at the Fermi level are averaged over about 0.1 eV.", "A label such as Ir1 counts that element's sites, in the structure's order.", "The formation energy is relative to double hcp La, fcc Ir and diamond Si.", "Our list of phases has no other structure of this formula, so none was compared."], "structure": {"cell": {"a": 10.057, "b": 11.775, "c": 5.941}, "sites": [["La", "8j", 0.232, 0.3703, 0], ["Ir", "4a", 0, 0, 0.25], ["Ir", "8j", 0.1133, 0.6388, 0], ["Si", "4b", 0.5, 0, 0.25], ["Si", "8g", 0, 0.2295, 0.25], ["Si", "8j", 0.1497, 0.1075, 0]], "relaxed_in": "r²SCAN", "before_relaxation": {"source": "a calculated one from the Open Quantum Materials Database", "space_group": "Ibam", "cell": {"a": 10.091, "b": 11.803, "c": 5.954}, "sites": [["La", "8j", 0.2316, 0.3701, 0], ["Ir", "4a", 0, 0, 0.25], ["Ir", "8j", 0.1126, 0.6391, 0], ["Si", "4b", 0.5, 0, 0.25], ["Si", "8g", 0, 0.2279, 0.25], ["Si", "8j", 0.1512, 0.1072, 0]]}}, "values": {"formation_energy_eV_per_atom": -1.018, "energy_above_hull_meV_per_atom": 0, "cohesive_energy_eV_per_atom": 6.28, "band_gap_eV": 0.0, "states_at_fermi_level_per_eV_per_atom": 0.36, "unenhanced_sommerfeld_coefficient_mJ_per_K2_per_mol_of_atoms": 0.84, "density_g_per_cm3": 9.39, "volume_Å3_per_atom": 17.59, "magnetic_order": "none", "formation_energy_with_spin_orbit_eV_per_atom": -1.011, "band_gap_with_spin_orbit_eV": 0.0, "states_at_fermi_level_with_spin_orbit_per_eV_per_atom": 0.34, "dimensions_of_bonding": 3, "is_polar": false, "nearest_neighbours_Å": {"Ir–Si": 2.41, "La–Si": 3.04}, "neighbours": {"La": "10 Si at 3.04 to 3.29 Å and 7 Ir at 3.14 to 3.47 Å", "Ir1": "6 Si (4 at 2.46 and 2 at 2.70 Å), 2 Ir at 2.97 Å and 4 La at 3.44 Å", "Ir2": "5 Si (1 at 2.41, 2 at 2.43 and 2 at 2.48 Å) and 5 La at 3.14 to 3.47 Å", "Si1": "4 Ir at 2.48 Å, 2 Si at 2.97 Å and 4 La at 3.16 Å", "Si2": "3 Ir (2 at 2.43 and 1 at 2.70 Å), 2 Si at 2.56 Å and 4 La (2 at 3.23 and 2 at 3.29 Å) [3 more Si at 2.97 to 3.19 Å]", "Si3": "3 Ir (1 at 2.41 and 2 at 2.46 Å), 2 Si at 2.56 Å and 4 La (1 at 3.04, 1 at 3.20 and 2 at 3.21 Å)"}, "lowest_mixture_of_other_formulas": [{"formula": "LaIrSi3", "space_group": "I4mm", "share_of_atoms": 0.5, "formation_energy_eV_per_atom": -0.893, "structure_is_from": "the Materials Project"}, {"formula": "LaIr2Si2", "space_group": "I4/mmm", "share_of_atoms": 0.5, "formation_energy_eV_per_atom": -1.125, "structure_is_from": "the Materials Project"}], "energy_above_that_mixture_meV_per_atom": -9}, "notes_on_the_results": {"notes": ["The relaxed crystal is itself among the listed phases, one built by analogy with a form of Ce₂Ir₃Si₅.", "No lower state came from starting with parallel or opposed spins."]}, "run_times": {"relaxation_and_ground_state": ["The learned potential PET-MAD, first guess at the structure, which DFT may not use (20 atoms): 12 s on 4 vCPUs (AMD EPYC).", "r²SCAN single point, 2 runs (20 atoms): 16 s (96 k-points, light settings) and 24 s (32 k-points, spin-polarised) on 4 vCPUs (AMD EPYC).", "r²SCAN single point, 10 runs: from 9 s (20 atoms, 144 k-points, light settings) to 40 s (40 atoms, 72 k-points, spin-polarised, light settings) on 16 vCPUs (AMD EPYC), summing to 2.9 min.", "r²SCAN relaxation (20 atoms, 144 k-points, 5 steps): 10 s on 16 vCPUs (AMD EPYC).", "r²SCAN single point with band energies (20 atoms, 144 k-points, bands at 122 k-points): 28 s on 16 vCPUs (AMD EPYC).", "r²SCAN single point with density of states (20 atoms, 75 k-points, 600-point k-mesh for the density of states): 24 s on 16 vCPUs (AMD EPYC).", "r²SCAN+SOC single point with density of states (20 atoms, 75 k-points, 600-point k-mesh for the density of states): 67 s on 16 vCPUs (AMD EPYC).", "Together these used 83 vCPU-minutes."]}}